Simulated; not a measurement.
{"formula": "Sc5Al3", "space_group": "I4/mmm", "property": "electric field gradients and quadrupole couplings", "method": {"name": "r²SCAN", "program": "dft", "known_error": "In our tests on 74 crystals, none a known magnet or with a U, 83 quadrupole couplings lay typically 10% from the measured ones, but small ones can be far off, and in four salts with nearly degenerate d orbitals Fe's Mössbauer splittings were mostly 1.6 to 3 times too large."}, "notes": ["The gradients are for atoms at rest. Vzz is the tensor's principal value of largest size. A coupling is the size of eQVzz/h, for the isotope's tabulated quadrupole moment Q (Stone, IAEA, INDC(NDS)-0833, 2021). A site's number counts its element's sites in the structure's order.", "The gradients are those of the magnetic state, whose order, uneven filling of the orbitals or slight distortion can give a site a gradient or an asymmetry that the structure's symmetry forbids. Where it makes a site's atoms differ, the largest is given. An NQR line leaves out the hyperfine field of that order, which would split it.", "The remaining notes are on the crystal's structure and ground state.", "r²SCAN can give a metal moments that are too large, or that the real one lacks, and can choose the wrong order."], "caution": "Some of these results are doubtful; see the notes after them.", "values": {"sites": {"Sc1": {"Vzz_1e21_V_per_m2": -0.67, "asymmetry": 0.0, "isotope": "45Sc", "quadrupole_coupling_size_MHz": 3.59, "highest_NQR_line_MHz": 0.768}, "Sc2": {"Vzz_1e21_V_per_m2": 0.97, "asymmetry": 0.2, "isotope": "45Sc", "quadrupole_coupling_size_MHz": 5.18, "highest_NQR_line_MHz": 1.11}, "Al1": {"Vzz_1e21_V_per_m2": 1.29, "asymmetry": 0.0, "Vzz_axis": "along c", "isotope": "27Al", "quadrupole_coupling_size_MHz": 4.57, "highest_NQR_line_MHz": 1.37}, "Al2": {"Vzz_1e21_V_per_m2": -1.25, "asymmetry": 0.0, "Vzz_axis": "along c", "isotope": "27Al", "quadrupole_coupling_size_MHz": 4.41, "highest_NQR_line_MHz": 1.32}}}, "structure": {"cell": {"a": 4.592, "c": 15.693}, "sites": [["Sc", "2a", 0, 0, 0], ["Sc", "8g", 0, 0.5, 0.1332], ["Al", "2b", 0, 0, 0.5], ["Al", "4e", 0, 0, 0.2479]], "relaxed_in": "r²SCAN", "starting_structure": "a calculated one from the Alexandria database"}, "ground_state": {"method": "r²SCAN", "program": "dft", "energy_above_hull_meV_per_atom": 41, "magnetic_order": "antiferromagnetic"}, "notes_on_the_results": {"notes": ["By Löwdin's projections, Al1's p orbital along the axis of Vzz holds 0.87 electrons, and the two across it 1.00 each on average; Al2's p orbital along the axis of Vzz holds 0.98 electrons, and the two across it 0.81 each on average. These counts move charge from anions to cations, so they compare only between sites with like neighbours, and to about 0.03 electron. In our tests an imbalance of under 0.2 electron followed the gradient poorly.", "At Sc1 and Sc2, a coarser mesh of k-points may change the gradient by up to a quarter, or by 0.04 × 10²¹ V/m² where it is small."]}, "run_times": {"this_property": ["r²SCAN single point with electric field gradients, 2 runs (16 atoms, spin-polarised): 20 s (256 k-points) and 30 s (588 k-points) on 16 vCPUs (Intel Xeon).", "r²SCAN single point (16 atoms, 256 k-points, spin-polarised): 25 s on 16 vCPUs (Intel Xeon).", "Together these used 20 vCPU-minutes."]}}